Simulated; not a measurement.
{"formula": "SiO2", "space_group": "Cmc2_1", "property": "phonon spectrum", "method": {"name": "harmonic phonons by finite displacements in r²SCAN", "program": "Our DFT code for the forces and phonopy 4.13 for the interpolation, with our own scripts for the force constants and sums", "known_error": "In our tests of r²SCAN, 11 of 136 crystals with a measured structure had an imaginary mode, and in 7 crystals whose lowest mode was at 20i to 73i cm⁻¹, VASP's lay within 9 cm⁻¹ of it."}, "notes": ["The force constants are from frozen waves at 9 distinct wavevectors, on a superlattice that is at least 20 Å across.", "The LO–TO splitting is from Born charges and ε∞ found by perturbation theory in our DFT code with r²SCAN.", "The optical frequencies at Γ are without the shift of the longitudinal modes.", "The zone's boundary is listed only where a wave doubles the cell.", "The dispersion's lines are in the reciprocal axes of the conventional cell, and run from Γ up to the wave that doubles the primitive cell. A point with * is interpolated, which is least sure for the lowest branches, and can make a real mode imaginary. At ζ = 0 the longitudinal modes have their shift for that direction. Only the lowest and the highest modes are listed, and … stands for the rest.", "A negative frequency is an imaginary one.", "Wavevectors q are in the reciprocal axes of the conventional cell. After ≡ comes the shortest equivalent one.", "The remaining notes are on the crystal's structure and ground state.", "The gap in r²SCAN is typically 20 to 30% too narrow, by our tests."], "caution": "Some of these results are doubtful; see the notes after them.", "structure": {"cell": {"a": 14.031, "b": 17.374, "c": 5.054}, "sites": [["Si", "4a", 0, 0.1218, 0], ["Si", "4a", 0, 0.2262, 0.5], ["Si", "8b", 0.2043, 0.0487, 0.0664], ["Si", "8b", 0.2061, 0.2887, 0.5673], ["O", "4a", 0, 0.1535, 0.6996], ["O", "4a", 0, 0.1945, 0.1996], ["O", "8b", 0.0925, 0.279, 0.5477], ["O", "8b", 0.0924, 0.0692, 0.0478], ["O", "8b", 0.2288, 0.0193, 0.3607], ["O", "8b", 0.2322, 0.3767, 0.4992], ["O", "8b", 0.2414, 0.2688, 0.8633]], "relaxed_in": "r²SCAN", "starting_structure": "a calculated one from the Materials Project"}, "values": {"has_imaginary_modes": true, "most_imaginary_frequency_cm-1": -20, "most_imaginary_at": "q = (1, 0, 1/2)", "highest_frequency_cm-1": 1270, "optical_frequencies_at_gamma_cm-1": [-3, 22, 35, 65, 78, 82, 87, 89, 97, 112, 113, 137, 139, 140, 145, 165, 192, 197, 206, 223, 236, 251, 252, 256, 258, 270, 272, 284, 286, 293, 299, 328, 333, 336, 342, 345, 356, 363, 371, 385, 387, 393, 398, 398, 404, 418, 421, 425, 429, 429, 437, 438, 444, 449, 454, 457, 458, 467, 522, 533, 543, 553, 569, 635, 689, 711, 748, 749, 752, 775, 775, 776, 777, 782, 787, 794, 798, 802, 807, 808, 811, 1077, 1077, 1085, 1085, 1086, 1086, 1095, 1095, 1100, 1101, 1101, 1103, 1105, 1162, 1178, 1180, 1190, 1191, 1209, 1223, 1233, 1236, 1238, 1239], "highest_longitudinal_frequency_at_gamma_cm-1": 1270, "frequencies_at_zone_boundary_cm-1": {"q = (1, 0, 1/2)": [-20, -20, 31, 31, 52, 52, 90, 90, 121, 121, 130, 130, 148, 148, 192, 192, 196, 196, 233, 233, 238, 238, 252, 252, 264, 264, 276, 276, 283, 283, 298, 298, 325, 325, 326, 326, 352, 352, 352, 352, 356, 356, 368, 368, 383, 383, 387, 387, 392, 392, 413, 413, 414, 414, 435, 435, 442, 442, 445, 445, 518, 518, 570, 570, 578, 578, 644, 644, 646, 646, 724, 724, 784, 784, 798, 798, 800, 800, 804, 804, 821, 821, 823, 823, 1090, 1090, 1090, 1090, 1092, 1092, 1096, 1096, 1098, 1098, 1104, 1104, 1194, 1194, 1204, 1204, 1204, 1204, 1211, 1211, 1217, 1217, 1220, 1220], "q = (1, 0, 0) ≡ (0, 1, 0)": [-17, -13, 28, 30, 43, 45, 74, 75, 90, 93, 96, 99, 110, 131, 133, 137, 144, 158, 178, 179, 182, 201, 217, 218, 232, 233, 236, 270, 276, 278, 291, 292, 312, 312, 324, 331, 335, 335, 345, 361, 365, 372, 382, 389, 389, 392, 405, 410, 414, 421, 423, 430, 432, 435, 444, 446, 453, 457, 463, 465, 497, 515, 522, 544, 547, 596, 649, 663, 704, 736, 769, 770, 773, 775, 780, 782, 786, 786, 788, 791, 799, 804, 812, 812, 1077, 1077, 1085, 1085, 1086, 1086, 1094, 1099, 1101, 1102, 1102, 1105, 1164, 1172, 1178, 1189, 1198, 1206, 1221, 1224, 1224, 1243, 1244, 1252], "q = (1/2, 1/2, 0)": [10, 21, 29, 32, 64, 67, 71, 75, 80, 89, 90, 101, 112, 116, 124, 133, 141, 151, 168, 190, 192, 201, 212, 221, 235, 249, 254, 258, 267, 275, 290, 292, 303, 310, 319, 324, 345, 347, 356, 357, 360, 378, 380, 383, 389, 394, 407, 413, 416, 418, 423, 431, 433, 441, 443, 446, 452, 456, 459, 463, 491, 510, 541, 548, 548, 579, 642, 678, 717, 734, 752, 762, 775, 775, 776, 777, 786, 788, 795, 796, 801, 807, 811, 812, 1077, 1077, 1085, 1085, 1086, 1086, 1095, 1097, 1100, 1101, 1104, 1104, 1167, 1170, 1178, 1192, 1198, 1202, 1219, 1226, 1230, 1231, 1242, 1263], "q = (0, 0, 1/2)": [25, 25, 55, 55, 57, 57, 106, 106, 123, 123, 134, 134, 162, 162, 171, 171, 196, 196, 201, 201, 227, 227, 241, 241, 273, 273, 284, 284, 303, 303, 308, 308, 320, 320, 323, 323, 351, 351, 351, 351, 358, 358, 368, 368, 378, 378, 386, 386, 398, 398, 413, 413, 420, 420, 430, 430, 442, 442, 446, 446, 538, 538, 553, 553, 557, 557, 652, 652, 662, 662, 716, 716, 784, 784, 798, 798, 801, 801, 805, 805, 814, 814, 828, 828, 1090, 1090, 1091, 1091, 1092, 1092, 1096, 1096, 1098, 1098, 1104, 1104, 1197, 1197, 1206, 1206, 1209, 1209, 1209, 1209, 1214, 1214, 1216, 1216], "q = (1/2, 1/2, 1/2)": [33, 33, 46, 46, 77, 77, 88, 88, 112, 112, 136, 136, 158, 158, 165, 165, 193, 193, 218, 218, 244, 244, 254, 254, 264, 264, 278, 278, 293, 293, 300, 300, 321, 321, 334, 334, 346, 346, 349, 349, 358, 358, 368, 368, 381, 381, 387, 387, 396, 396, 412, 412, 423, 423, 434, 434, 440, 440, 443, 443, 524, 524, 548, 548, 602, 602, 608, 608, 688, 688, 705, 705, 787, 787, 793, 793, 802, 802, 807, 807, 819, 819, 824, 824, 1090, 1090, 1090, 1090, 1092, 1092, 1096, 1096, 1098, 1098, 1104, 1104, 1198, 1198, 1200, 1200, 1208, 1208, 1211, 1211, 1214, 1214, 1219, 1219]}, "dispersion_cm-1": {"(ζ, 0, 0)": {"ζ = 0": [-3, 0, 0, 0, 22, 35, 65, 78, 81, 87, 89, 97, 112, 113, 137, 139, 140, "…", 1223, 1233, 1236, 1238, 1270], "ζ = 1/2*": [20, 21, 39, 40, 44, 63, 69, 76, 83, 88, 90, 98, 104, 123, 124, "…", 1223, 1227, 1232, 1243, 1265], "ζ = 1": [-17, -13, 28, 30, 43, 45, 74, 75, 90, 93, 96, 99, 110, 131, 133, "…", 1224, 1224, 1243, 1244, 1252]}, "(0, ζ, 0)": {"ζ = 0": [-3, 0, 0, 0, 22, 35, 65, 78, 81, 87, 89, 97, 112, 113, 137, 139, 140, "…", 1231, 1236, 1238, 1239, 1243], "ζ = 1/2*": [19, 23, 31, 35, 45, 54, 60, 67, 71, 79, 94, 94, 114, 123, 126, "…", 1227, 1231, 1240, 1242, 1249], "ζ = 1": [-17, -13, 28, 30, 43, 45, 74, 75, 90, 93, 96, 99, 110, 131, 133, "…", 1224, 1224, 1243, 1244, 1252]}, "(0, 0, ζ)": {"ζ = 0": [-3, 0, 0, 0, 22, 35, 65, 78, 82, 87, 89, 97, 112, 113, 137, 139, 140, "…", 1223, 1233, 1238, 1239, 1243], "ζ = 1/4": [10, 25, 47, 53, 56, 62, 83, 93, 99, 109, 122, 126, 140, 150, 166, "…", 1217, 1226, 1231, 1232, 1235], "ζ = 1/2": [25, 25, 55, 55, 57, 57, 106, 106, 123, 123, 134, 134, 162, 162, 171, 171, 196, 196, 201, 201, 227, 227, 241, 241, 273, 273, 284, 284, 303, 303, "…", 1206, 1206, 1209, 1209, 1209, 1209, 1214, 1214, 1216, 1216]}}, "density_of_states": {"bin_width_cm-1": 100, "percent_of_modes": [8, 10, 11, 15, 12, 5, 3, 9, 5, 0, 9, 7, 7], "percent_imaginary": 0.1}, "mean_frequency_cm-1": null, "zero_point_energy_meV_per_atom": null, "vibrational_entropy_J_per_K_mol_atoms": null, "isochoric_heat_capacity_J_per_K_mol_atoms": null}, "measured": ["Measured on SiO2 (rutile (stishovite), P42/mnm): highest zone-centre phonon 967 cm⁻¹ (Raman scattering).", "Measured on SiO2 (P42/mnm): highest zone-centre phonon 966.2 cm⁻¹ (Raman)."], "ground_state": {"method": "r²SCAN", "program": "our DFT code", "energy_above_hull_meV_per_atom": 13, "magnetic_order": "none"}, "notes_on_the_results": {"notes": ["There are imaginary modes at 4 of the 9 wavevectors that were calculated. The lowest calculated mode is 20i cm⁻¹ at q = (1, 0, 1/2). It has 76% of its kinetic energy on O and 24% on Si. O moves furthest. So the crystal would probably distort at 0 K, unless zero-point motion prevents it. Heat can make such a structure stable, which harmonic phonons can't show.", "The sums over the modes don't count as values, since they need every mode to be real. With every imaginary mode taken as a real one of the same size, the sums over the zone give a mean frequency of 563 cm⁻¹, a zero-point energy of 104.8 meV per atom, and at 298 K an entropy of 15.1 and a heat capacity of 14.8 J/(K·mol of atoms). The lowest gap in the spectrum runs from 467 to 476 cm⁻¹.", "The remaining notes are on the crystal's structure and ground state.", "The crystal lies 13 meV per atom above another structure of this formula, a measured one (COD 9005017) in space group P3_221."]}, "run_times": {"this_property": ["Our DFT code, r²SCAN single point (36 atoms, 32 k-points): 61 s on 4 vCPUs (Intel Xeon).", "Our DFT code, r²SCAN single point, 365 runs: from 8 s (36 atoms, 32 k-points) to 2.6 min (144 atoms, 8 k-points) on 16 vCPUs, summing to 2.8 h.", "Our DFT code, r²SCAN DFPT permittivity and Born charges with their ground state (36 atoms, 16 k-points, further k-points of its own for the field's response): 28 s on 16 vCPUs (AMD EPYC).", "phonopy, phonon spectrum and thermal properties from given force constants (36 atoms): 10 s on 4 vCPUs (AMD EPYC).", "phonopy, phonon density of states from given force constants (36 atoms): 4 s on 4 vCPUs (AMD EPYC).", "phonopy, phonon dispersion from given force constants (36 atoms): 2 s on 4 vCPUs (AMD EPYC).", "Together these used 45 vCPU-hours."]}}